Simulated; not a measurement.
{"formula": "Fe7Co", "space_group": "I4/mmm", "property": "vacancy", "of": {"defect": "Co vacancy", "charge": 0}, "method": {"name": "r²SCAN supercell, relaxed in a fixed cell", "program": "dft", "known_error": "In 25 pure metals the vacancy's energy was 0.3 eV from the measured one on average and up to 1.1 eV off; no alloy or metallic compound was checked, and of magnetic compounds only two oxides, whose O vacancies were 0.3 and 0.9 eV too high."}, "notes": ["It is in a ferromagnetic supercell of 72 atoms that repeats every 10.3 Å.", "In the compound the chemical potential of Co is at most its element's, and wherever it is lower, the vacancy costs less by as much.", "The remaining notes are on the crystal's structure and ground state.", "r²SCAN puts the magnetic metals Cr, Fe and Co too low in energy beside many of their compounds, so one that has been made can seem unstable, most of all where that element is among its competing phases.", "r²SCAN can give a metal moments that are too large, or that the real one lacks, and can choose the wrong order."], "values": {"formation_energy_with_its_atom_put_in_its_element_eV": 2.64, "the_same_with_no_atom_moved_eV": 2.96, "element_as": "ferromagnetic fcc Co (space group Fm-3m, lower in r²SCAN than its usual form)", "change_of_net_moment_muB": -1.0}, "structure": {"cell": {"a": 4.028, "c": 11.426}, "sites": [["Fe", "2a", 0, 0, 0], ["Fe", "4e", 0, 0, 0.248], ["Fe", "8g", 0, 0.5, 0.123], ["Co", "2b", 0, 0, 0.5]], "relaxed_in": "r²SCAN", "starting_structure": "a calculated one from the Alexandria database"}, "ground_state": {"method": "r²SCAN", "program": "dft", "energy_above_hull_meV_per_atom": 5, "magnetic_order": "ferromagnetic"}, "notes_on_the_results": {"notes": ["Relaxing moves the nearest atoms: 14 Fe by between 0.09 Å inwards and 0.05 Å outwards.", "A learned potential (PET-OMat) gave DFT its first guess, and found no other low minimum by pushing the atoms around this vacancy."]}, "run_times": {"this_property": ["The learned potential PET-OMat, relaxations of a supercell with a vacancy (71 atoms, 1 defect position): 43 s on 16 vCPUs (AMD EPYC).", "r²SCAN relaxation in a fixed cell, 2 runs (3×3×3 k-mesh, spin-polarised, 4 steps): 60 s (71 atoms) and 61 s (72 atoms) on 16 vCPUs (AMD EPYC).", "r²SCAN single point, 3 runs (spin-polarised): from 15 s (8 atoms, 1,728 k-points) to 3.3 min (71 atoms, 192 k-points) on 16 vCPUs (AMD EPYC), summing to 4.1 min.", "r²SCAN single point (8 atoms, 243 k-points, spin-polarised): 11 s on 4 vCPUs (AMD EPYC).", "Together these used 1.8 vCPU-hours.", "Its runs, timed or not, include those on the perfect crystal, but not any shared ones behind its element's energy."]}}